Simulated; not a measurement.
{"material": "amorphous SiO₂/largely crystalline HfO₂ with an oxide layer of 75% Zr and 25% Sc", "family": "dipole layers between amorphous silica and largely crystalline hafnia", "design": {"dopant": "Zr", "codopant": "Sc", "share": 25}, "added_cations_1e14_per_cm2": {"Sc": 1.81, "Zr": 5.44}, "method": "Learned potentials made this structure. NEP89 quenched the two films, and PET-MAD relaxed them, and then, with every mass set to 25 u, melted the middle of the stack at 5000 K, held it at 3200 K for 4.5 ps, cooled it to 1400 K in 9 ps and then to 100 K, and relaxed it. r²SCAN at 500 eV (PAW, Γ point, dipole correction) then relaxed it for up to 12 steps, towards 0.12 eV/Å. Atoms tagged 0 stayed where the potentials put them, and those tagged 2 moved as one body. The undoped stacks' and crystalline oxides' values were calculated beforehand in the DFT code, with the same PAW files. A threshold shift is the vacuum step of a blank, which is the same stack with a layer of HfO₂, less this stack's.", "check_against_measurements": "This method missed its check: for six elements, differences between mean shifts were 0.32 V off, where 0.25 was allowed and predicting no change gives 0.44. That supports a large change's direction, and not its size. The other quantities are unchecked. Measured with Sc alone, in other stacks: −0.05 V for a whole film of its oxide, with fixed charge taken out (Adachi et al., ECS Transactions 11(4), 157, 2007). No measured shift was compared for Zr.", "limits": "There is no silicon channel, gate metal or fixed charge, and the layer was put at the interface by hand. The potentials have no explicit long-range electrostatics. PET-MAD's energies favour large dipoles more than r²SCAN's do, so it probably exaggerates differences between layers. The slab's free faces can set its gap. The melt's height is fixed by an assumed volume for each oxide, which the added thickness mostly repeats.", "note": "This is one small glass. Its step scatters from glass to glass by 0.6 to 1.2 V, depending on the layer, so only the mean of many is a prediction. A state's shares are as the DFT code divides it among the atoms, and another division would give other shares.", "zero_of_the_shifts": "The blank only adds HfO₂ to HfO₂, which should shift nothing, yet its vacuum step lies 0.26 ± 0.05 V from that of the stack with no layer, for an unknown cause. So the zero of these shifts is unsure by about that much, and those from the blank were mostly more negative than the measured ones. This layer's mean shift is negative from the blank and positive from the stack with no layer, so the calculation doesn't show which way it moves a threshold.", "threshold_shift_of_all_cells_V": {"mean": -0.095, "standard_error": 0.066, "cells": 127, "mean_from_the_stack_with_no_layer": 0.167}, "r2SCAN": {"vacuum_step_hafnia_less_silica_eV": -1.911, "slab_gap_eV": 4.204, "highest_filled_state_shares": {"Si": 0.04, "O": 0.96, "Hf": 0.0, "Zr": 0.0, "Sc": 0.0}, "lowest_empty_state_shares": {"Si": 0.01, "O": 0.32, "Hf": 0.1, "Zr": 0.45, "Sc": 0.12}, "threshold_shift_V": -0.006, "largest_force_left_eV_per_angstrom": 0.265, "dopants": {"Sc": {"effective_coordination_number": 5.51, "oxygen_bond_angstrom": 2.117, "share_of_its_oxygens_on_Si": 0.17, "share_of_its_oxygens_on_Hf": 0.83}, "Zr": {"effective_coordination_number": 5.47, "oxygen_bond_angstrom": 2.09, "share_of_its_oxygens_on_Si": 0.31, "share_of_its_oxygens_on_Hf": 0.62}}, "Si_O_Si_bridges": 44, "oxygens_on_one_Si": 8, "O_O_bonds": 0}, "structure_from_the_learned_potentials": {"cell_angstrom": [10.5, 10.5, 29.0], "elements": "Si Si O O Si O Si O O O O O Si O O O Si O O O O Si O O Si O O O O O Si O O O O O O Si O O Si O O O Si O O O O O O Si O Si O O O Si O Si Si O Si Si Si Si Si O Si O Si O O O O Hf O Hf O O Hf O O Hf Hf Hf O Hf Hf O Hf O O O O O O O O Hf Hf O O O Hf Hf O Hf O O O O O Hf O O Hf Hf O O O Hf O O O O O Hf O O O Hf Hf O O O O Hf Hf Hf O O O O O Zr O O Zr Sc O O O Zr Zr Sc O Zr O O O O O Zr O O O", "tags": "11101100101010010100111100111001100011101110011100100000011110100000011022212222111112112111122221212221221222112112221111211121112221221121212111111111111111111111111", "positions_angstrom": [[1.272, 6.307, 12.792], [7.722, 3.68, 12.66], [9.52, 6.927, 10.259], [8.092, 8.083, 7.839], [0.227, 2.93, 9.195], [10.409, 5.455, 12.688], [3.524, 4.917, 7.864], [3.116, 3.634, 6.92], [2.8, 9.056, 10.975], [4.098, 6.416, 5.372], [1.546, 5.935, 14.392], [0.769, 2.7, 5.943], [2.172, 9.228, 12.496], [2.774, 8.664, 6.342], [2.64, 6.227, 7.505], [7.826, 1.391, 9.674], [5.498, 5.743, 6.005], [10.358, 4.37, 9.904], [1.29, 6.825, 5.417], [4.812, 10.078, 5.936], [5.164, 9.725, 10.186], [3.611, 4.872, 11.068], [2.359, 5.585, 11.799], [3.172, 1.053, 10.412], [6.309, 0.128, 6.131], [5.06, 5.32, 7.511], [9.425, 2.222, 17.999], [4.941, 5.689, 11.581], [3.408, 4.762, 9.468], [6.863, 2.955, 7.574], [2.055, 2.389, 6.9], [5.368, 2.177, 9.6], [1.222, 7.905, 12.614], [10.346, 6.828, 7.758], [1.585, 2.335, 8.458], [8.13, 5.674, 8.852], [9.418, 9.209, 17.944], [8.086, 0.908, 11.221], [5.116, 0.979, 12.069], [6.619, 6.899, 5.949], [0.363, 1.268, 11.938], [0.366, 1.964, 10.472], [6.616, 6.506, 13.784], [3.594, 10.123, 8.372], [2.75, 7.057, 6.112], [8.144, 4.668, 11.426], [3.845, 3.322, 11.541], [7.274, 10.088, 11.639], [6.418, 1.572, 5.371], [9.166, 7.465, 5.517], [0.374, 2.432, 13.053], [3.431, 10.082, 6.765], [10.021, 4.987, 6.006], [7.791, 7.989, 6.231], [2.642, 0.963, 6.401], [6.151, 4.342, 5.397], [6.517, 0.387, 7.716], [5.512, 5.481, 13.094], [9.519, 0.407, 11.738], [3.596, 10.049, 9.962], [4.418, 1.94, 10.929], [9.66, 3.036, 7.927], [9.048, 5.3, 10.242], [9.029, 7.041, 8.678], [10.364, 6.546, 6.147], [6.956, 3.012, 5.941], [6.589, 1.735, 8.601], [8.534, 3.008, 5.544], [9.867, 3.431, 6.352], [6.2, 4.027, 13.133], [5.691, 9.957, 11.697], [7.341, 9.453, 5.678], [5.819, 7.473, 23.622], [8.211, 9.222, 21.615], [3.011, 0.472, 23.57], [5.657, 3.925, 17.732], [5.49, 2.222, 21.811], [9.628, 0.468, 22.101], [5.818, 0.473, 23.623], [2.962, 9.223, 21.613], [0.143, 7.436, 18.273], [7.002, 4.058, 16.177], [9.401, 5.769, 18.05], [2.715, 2.347, 19.563], [0.101, 4.048, 18.169], [6.962, 9.222, 23.2], [1.565, 7.43, 19.683], [7.983, 2.144, 19.498], [4.377, 7.472, 22.096], [6.724, 5.806, 17.86], [2.685, 9.216, 19.485], [3.418, 7.597, 15.856], [1.418, 0.598, 16.123], [5.49, 5.722, 21.81], [2.961, 2.223, 21.613], [0.569, 0.469, 23.626], [2.961, 5.725, 21.614], [4.228, 3.895, 16.22], [8.259, 3.973, 23.575], [7.978, 5.69, 19.518], [1.714, 5.719, 23.201], [5.818, 3.973, 23.624], [0.239, 9.221, 21.813], [6.711, 9.373, 17.778], [6.964, 5.721, 23.201], [1.714, 2.22, 23.201], [1.481, 5.73, 17.624], [6.963, 2.221, 23.201], [0.569, 3.97, 23.629], [3.01, 3.972, 23.569], [6.854, 7.536, 19.647], [4.107, 7.444, 19.93], [8.211, 2.223, 21.616], [5.408, 7.465, 18.218], [8.752, 7.5, 15.833], [3.011, 7.472, 23.572], [9.626, 7.47, 22.101], [4.378, 3.973, 22.097], [4.114, 9.177, 18.031], [9.355, 3.977, 19.914], [4.046, 4.012, 19.971], [2.822, 5.686, 19.471], [0.239, 5.72, 21.814], [5.979, 7.35, 16.167], [4.12, 0.523, 16.256], [9.387, 7.516, 19.934], [0.238, 2.22, 21.816], [5.272, 0.481, 18.209], [4.171, 5.782, 17.906], [4.056, 0.452, 19.925], [0.57, 7.47, 23.626], [1.715, 9.219, 23.2], [9.627, 3.97, 22.102], [6.855, 3.901, 19.497], [8.26, 7.472, 23.575], [8.26, 0.471, 23.573], [9.318, 0.458, 19.941], [8.033, 9.306, 19.528], [4.378, 0.474, 22.098], [0.19, 0.445, 17.71], [5.489, 9.223, 21.81], [1.527, 4.072, 19.701], [8.211, 5.724, 21.616], [6.76, 0.473, 19.716], [1.556, 2.535, 17.774], [7.413, 6.047, 15.71], [5.257, 8.683, 12.542], [1.426, 8.988, 17.654], [4.997, 8.108, 14.398], [8.4, 2.569, 16.087], [2.034, 3.591, 15.13], [7.702, 2.174, 12.148], [6.376, 9.534, 14.857], [7.875, 9.339, 16.058], [0.244, 4.049, 14.169], [2.749, 9.513, 16.053], [4.156, 2.273, 18.118], [3.033, 5.556, 15.79], [4.298, 5.856, 14.127], [8.6, 3.766, 14.034], [6.711, 2.01, 17.669], [3.079, 9.241, 13.885], [1.424, 0.158, 12.446], [2.917, 2.204, 16.278], [1.565, 0.476, 19.302], [9.993, 3.854, 16.137], [8.928, 0.552, 16.041]]}, "structure_after_r2SCAN": {"cell_angstrom": [10.5, 10.5, 29.0], "elements": "Si Si O O Si O Si O O O O O Si O O O Si O O O O Si O O Si O O O O O Si O O O O O O Si O O Si O O O Si O O O O O O Si O Si O O O Si O Si Si O Si Si Si Si Si O Si O Si O O O O Hf O Hf O O Hf O O Hf Hf Hf O Hf Hf O Hf O O O O O O O O Hf Hf O O O Hf Hf O Hf O O O O O Hf O O Hf Hf O O O Hf O O O O O Hf O O O Hf Hf O O O O Hf Hf Hf O O O O O Zr O O Zr Sc O O O Zr Zr Sc O Zr O O O O O Zr O O O", "tags": "11101100101010010100111100111001100011101110011100100000011110100000011022212222111112112111122221212221221222112112221111211121112221221121212111111111111111111111111", "positions_angstrom": [[1.23, 6.436, 12.607], [7.585, 3.668, 12.522], [9.53, 6.931, 10.248], [8.092, 8.083, 7.839], [0.214, 2.91, 9.174], [10.369, 5.568, 12.495], [3.524, 4.917, 7.864], [3.116, 3.634, 6.92], [2.799, 9.12, 10.9], [4.098, 6.416, 5.372], [1.468, 6.24, 14.231], [0.769, 2.7, 5.943], [2.11, 9.284, 12.371], [2.774, 8.664, 6.342], [2.64, 6.227, 7.505], [7.874, 1.383, 9.612], [5.498, 5.743, 6.005], [10.359, 4.34, 9.919], [1.29, 6.825, 5.417], [4.812, 10.078, 5.936], [5.175, 9.809, 10.126], [3.66, 4.914, 11.053], [2.387, 5.65, 11.752], [3.175, 1.13, 10.391], [6.309, 0.128, 6.131], [5.06, 5.32, 7.511], [9.139, 2.483, 17.726], [4.983, 5.766, 11.531], [3.417, 4.748, 9.467], [6.863, 2.955, 7.574], [2.055, 2.389, 6.9], [5.4, 2.188, 9.628], [1.102, 8.012, 12.365], [10.346, 6.828, 7.758], [1.585, 2.335, 8.458], [8.13, 5.674, 8.852], [9.1, 9.587, 17.765], [8.004, 0.97, 11.186], [5.046, 0.932, 12.084], [6.619, 6.899, 5.949], [0.326, 1.357, 11.907], [0.255, 1.858, 10.379], [6.675, 6.647, 13.802], [3.594, 10.123, 8.372], [2.75, 7.057, 6.112], [8.104, 4.684, 11.371], [3.913, 3.374, 11.57], [7.275, 10.083, 11.542], [6.418, 1.572, 5.371], [9.166, 7.465, 5.517], [0.561, 2.597, 12.894], [3.431, 10.082, 6.765], [10.021, 4.987, 6.006], [7.791, 7.989, 6.231], [2.642, 0.963, 6.401], [6.151, 4.342, 5.397], [6.517, 0.387, 7.716], [5.573, 5.668, 13.055], [9.375, 0.682, 11.972], [3.607, 10.129, 9.936], [4.439, 1.971, 10.948], [9.66, 3.036, 7.927], [9.061, 5.306, 10.223], [9.029, 7.041, 8.678], [10.364, 6.546, 6.147], [6.956, 3.012, 5.941], [6.589, 1.735, 8.601], [8.534, 3.008, 5.544], [9.867, 3.431, 6.352], [6.184, 4.186, 13.155], [5.693, 9.961, 11.641], [7.341, 9.453, 5.678], [5.336, 7.757, 23.33], [7.728, 9.506, 21.323], [2.529, 0.756, 23.277], [5.425, 4.054, 17.397], [5.007, 2.507, 21.519], [9.145, 0.753, 21.808], [5.336, 0.757, 23.33], [2.479, 9.508, 21.32], [-0.35, 7.723, 17.871], [6.935, 4.328, 15.97], [8.779, 5.981, 17.654], [2.359, 2.62, 19.266], [-0.281, 4.317, 17.922], [6.48, 9.506, 22.907], [1.088, 7.77, 19.369], [7.639, 2.404, 19.218], [3.894, 7.757, 21.803], [6.162, 5.987, 17.58], [2.234, 9.488, 19.2], [3.637, 7.83, 15.884], [1.303, 0.842, 15.795], [5.007, 6.006, 21.518], [2.478, 2.508, 21.321], [0.087, 0.753, 23.333], [2.478, 6.01, 21.321], [4.136, 4.049, 15.819], [7.777, 4.257, 23.282], [7.463, 5.99, 19.245], [1.232, 6.004, 22.908], [5.336, 4.258, 23.332], [-0.243, 9.505, 21.52], [6.494, 9.934, 17.436], [6.481, 6.006, 22.908], [1.232, 2.504, 22.908], [0.928, 6.018, 17.484], [6.481, 2.505, 22.908], [0.086, 4.254, 23.336], [2.527, 4.256, 23.276], [6.381, 7.866, 19.164], [3.648, 7.664, 19.594], [7.728, 2.508, 21.324], [4.812, 7.639, 17.786], [8.894, 7.826, 15.85], [2.528, 7.757, 23.279], [9.144, 7.754, 21.808], [3.895, 4.257, 21.804], [3.758, 9.498, 17.817], [8.918, 4.295, 19.625], [3.576, 4.288, 19.706], [2.292, 5.966, 19.204], [-0.244, 6.004, 21.521], [6.204, 7.818, 16.072], [3.946, 0.743, 15.974], [8.906, 7.719, 19.593], [-0.244, 2.505, 21.523], [4.957, 0.746, 17.978], [3.621, 5.925, 17.601], [3.618, 0.767, 19.66], [0.088, 7.754, 23.333], [1.233, 9.503, 22.907], [9.144, 4.254, 21.809], [6.44, 4.138, 19.234], [7.777, 7.757, 23.283], [7.777, 0.755, 23.281], [8.866, 0.763, 19.718], [7.601, 9.612, 19.23], [3.896, 0.758, 21.805], [-0.068, 0.719, 17.3], [5.006, 9.507, 21.517], [1.08, 4.288, 19.459], [7.728, 6.008, 21.323], [6.329, 0.785, 19.527], [1.266, 2.819, 17.45], [7.488, 6.308, 15.843], [5.222, 8.632, 12.384], [1.076, 9.222, 17.258], [5.071, 8.325, 14.295], [8.228, 2.801, 15.775], [1.882, 3.897, 14.95], [7.3, 2.223, 11.931], [6.372, 9.819, 14.5], [7.758, 9.594, 15.844], [0.125, 4.198, 13.951], [2.601, 9.705, 15.827], [3.853, 2.544, 17.83], [2.97, 5.71, 15.496], [4.301, 6.103, 14.006], [8.602, 3.498, 13.784], [6.44, 2.242, 17.379], [3.001, 9.237, 13.765], [1.344, 0.196, 12.368], [2.715, 2.403, 16.004], [1.155, 0.728, 18.988], [9.768, 4.182, 15.867], [8.87, 0.807, 15.754]]}, "run_times": ["melt and quench of 2 cells with the learned potential PET-MAD, 64 runs (167 atoms): 2,352 to 5,204 s each on 4 vCPUs (AMD EPYC, Intel Xeon).", "r²SCAN relaxation, 128 runs (167 atoms): 99 to 1,208 s each on 16 vCPUs (AMD EPYC, Intel Xeon).", "HSE06 single point, 4 runs (167 atoms): 460 to 646 s each on 16 vCPUs (AMD EPYC)."]}